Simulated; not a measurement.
{"formula": "ThNI", "space_group": "P4/nmm", "property": "point defect", "of": {"defect": "interstitial H"}, "method": {"name": "HSE06 supercell at one k-point, with the atoms held where r²SCAN+rVV10 left them after a search in PBEsol, and corrected for its size", "program": "VASP 6.6.1, with our DFT code for the band gap and the permittivities, and pydefect 0.10.1 for the correction", "known_error": "Hydrogen's levels were 0.09 eV from measured ones on average in eight semiconductors, though in wide gaps it came out deep where a shallow state is also seen."}, "notes": ["Only a few of its possible places were calculated, so a lower one may have been missed. Only the nearest neighbours are listed, so longer bonds may be left out.", "The remaining notes are on the crystal's structure and ground state.", "The gap in r²SCAN+rVV10 is typically 20 to 30% too narrow, by our tests.", "With spin–orbit coupling a gap in r²SCAN+rVV10 is usually too narrow, so it needn't be nearer the real one than the gap without."], "caution": "Some of these results are doubtful; see the notes after them.", "structure": {"origin_choice": 2, "cell": {"a": 4.108, "c": 9.267}, "sites": [["Th", "2c", 0.25, 0.25, 0.1227], ["N", "2a", 0.75, 0.25, 0], ["I", "2c", 0.25, 0.25, 0.6643]], "relaxed_in": "r²SCAN+rVV10", "starting_structure": "a calculated one from the Materials Project"}, "values": {"host_band_gap_eV": 3.71, "stable_charges": [1, -1], "transition_levels": [{"charges": "+1/-1", "above_valence_band_eV": 2.49, "below_conduction_band_eV": 1.23}]}, "ground_state": {"method": "r²SCAN+rVV10", "program": "our DFT code", "energy_above_hull_meV_per_atom": 0, "magnetic_order": "none"}, "notes_on_the_results": {"notes": ["Charges from +1 to −1 were calculated, in a supercell of 48 atoms whose images lie 11.6 Å apart. There, at one k-point, VASP relaxed nine defect structures with PBEsol, and then, with r²SCAN+rVV10, the best at each charge that the defect held. A relaxation stops, often at its first step in the second functional, once it is predicted to gain under 4 meV more in the first or 8 meV in the second, and that gain is counted. One that runs out of steps may have up to 50 meV left. The size correction (after Kumagai and Oba) uses a static permittivity of 7 to 22 by axis.", "VASP then ran HSE06 on four of the defect's structures and on the perfect cell, with the atoms held. Those are the states that were stable in r²SCAN or might become so, and the hybrid hasn't tested any other charge. The valence-band top is the perfect cell's highest level, moved by r²SCAN's step from its k-point to the true top, and the gap of 3.7 eV is HSE06's by our DFT code. These values leave out spin–orbit coupling, which narrows the ground state's gap by 0.24 eV.", "As the Fermi level rises through the gap, the defect's charge goes from +1 to −1. (+1/−1) lies 2.49 eV above the valence-band top and 1.23 eV below the conduction-band bottom. It takes more than one electron at once (negative U), and there the charge 0 lies 0.90 eV higher.", "Counting from the valence-band top, the study from r²SCAN+rVV10's energies, in the same gap, has (+1/−1) at 2.40 eV.", "At a charge of +1, it has 1 N at 1.05 Å. At a charge of −1, it has 1 Th at 2.12 Å.", "Much of the conduction-band bottom lies on Th, whose 5f levels r²SCAN+rVV10 misplaces, so the defect's levels are less sure than usual.", "HSE06 often makes so wide a gap too narrow, by a few tenths of an eV or, in the widest, by over 2 eV, so levels may lie further from one edge or both than is given, and one just inside the true gap may be missed."]}, "run_times": {"this_property": ["Our DFT code, r²SCAN single point, 2 runs (6 atoms): 3 s (64 k-points) and 8 s (256 k-points) on 4 vCPUs (Intel Xeon).", "Our DFT code, r²SCAN single point with band energies, 3 runs (6 atoms): from 4 s (64 k-points, bands at 10 k-points) to 9 s (64 k-points, bands at 55 k-points) on 4 vCPUs (Intel Xeon), summing to 18 s.", "Our DFT code, HSE06 single point with band energies (6 atoms, 36 k-points, bands at 2 k-points): 18 s on 16 vCPUs (Intel Xeon).", "Our DFT code, r²SCAN DFPT Γ-point phonons, permittivity and Born charges with their ground state (6 atoms, 64 k-points, 64-point k-mesh for the field's response in a reduced basis): 2.0 min on 4 vCPUs (Intel Xeon).", "pydefect, finite-size charge corrections, 15 runs: 2 to 3 s each on 4 vCPUs (AMD EPYC), summing to 37 s.", "Its runs, timed or not, include those on the perfect crystal, and the semilocal search for the defect's structures."]}}